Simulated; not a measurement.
{"formula": "Sr3CaHf4O12", "space_group": "Pm", "property": "Seebeck coefficient against doping and temperature", "of": {"carriers": "electrons"}, "method": {"name": "Boltzmann equation at a constant relaxation time, on r²SCAN's bands with spin–orbit coupling", "program": "The DFT code and BoltzTraP2 26.3.1", "known_error": "In our only tests with gaps over 1 eV in r²SCAN, on three oxides and TiCoSb, whose gaps reach 2.2 eV, it fell short of all 14 measured coefficients, typically by a third. Our checks add no k-points between the lines that a note describes, so a value can occasionally be off by several times what they show, above all where many bands cross near an edge, as in a supercell."}, "notes": ["Each mass is that of one parabolic band with as many electrons and the same conductivity or Seebeck coefficient.", "The values without an axis are for grains of all orientations side by side. In so low a symmetry the axes are the conductivity's principal ones, which are found anew at each doping and temperature.", "While one sign of carrier conducts, the coefficient depends on how the relaxation time changes with energy, and not on its length. The second set of values has scattering in proportion to the density of states, which in doped crystals missed measurements by more, nearly always falling short, and sometimes had the wrong sign.", "Doping only moves the Fermi level in the static crystal's bands, which is crude at 10²¹ per cm³. Phonon drag and polarons are left out, and whether the crystal can be so doped or so heated isn't calculated.", "The remaining notes are on the crystal's structure and ground state.", "The gap in r²SCAN is typically 20 to 30% too narrow, by our tests."], "structure": {"cell": {"a": 5.718, "b": 8.121, "c": 5.782, "beta": 90.16}, "sites": [["Sr", "1a", 0, 0, 0], ["Sr", "1a", 0.4846, 0, 0.507], ["Sr", "1b", 0.4981, 0.5, 0.4436], ["Ca", "1b", 0.9856, 0.5, 0.9306], ["Hf", "2c", 0.4928, 0.2525, 0.9738], ["Hf", "2c", 0.9938, 0.2519, 0.4712], ["O", "1a", 0.5635, 0, 0.9655], ["O", "1a", 0.9202, 0, 0.4485], ["O", "1b", 0.0655, 0.5, 0.5124], ["O", "1b", 0.3994, 0.5, 0.9856], ["O", "2c", 0.2092, 0.2093, 0.757], ["O", "2c", 0.2846, 0.2158, 0.2631], ["O", "2c", 0.7085, 0.2872, 0.6882], ["O", "2c", 0.7877, 0.3009, 0.1794]], "relaxed_in": "r²SCAN", "starting_structure": "a calculated one from the Materials Project"}, "values": {"net_doping_per_cm3": [1e+18, 1e+19, 1e+20, 1e+21], "seebeck_coefficient_microvolt_per_K": {"300 K": [-472, -279, -125, -49], "600 K": [-596, -399, -219, -95], "900 K": [-673, -475, -286, -134]}, "seebeck_coefficient_with_scattering_by_density_of_states_microvolt_per_K": {"300 K": [-410, -216, -61, -15], "600 K": [-507, -311, -134, -38], "900 K": [-574, -377, -191, -64]}, "seebeck_coefficient_by_axis_microvolt_per_K": {"best conducting": {"300 K": [-469, -275, -119, -49], "600 K": [-588, -392, -212, -96], "900 K": [-666, -469, -280, -133]}, "second": {"300 K": [-472, -279, -122, -43], "600 K": [-588, -392, -211, -85], "900 K": [-660, -463, -273, -121]}, "third": {"300 K": [-484, -292, -151, -57], "600 K": [-630, -434, -251, -109], "900 K": [-707, -510, -317, -150]}}, "conductivity_over_relaxation_time_1e18_per_ohm_m_s": {"300 K": [0.038, 0.38, 3.6, 31], "600 K": [0.035, 0.35, 3.4, 31], "900 K": [0.033, 0.33, 3.3, 30]}, "conductivity_over_relaxation_time_by_axis_1e18_per_ohm_m_s": {"best conducting": {"300 K": [0.05, 0.49, 4.5, 36], "600 K": [0.044, 0.44, 4.2, 35], "900 K": [0.04, 0.4, 3.9, 35]}, "second": {"300 K": [0.047, 0.47, 4.5, 35], "600 K": [0.043, 0.43, 4.1, 33], "900 K": [0.038, 0.38, 3.7, 31]}, "third": {"300 K": [0.017, 0.17, 1.8, 24], "600 K": [0.019, 0.19, 2.0, 24], "900 K": [0.021, 0.21, 2.2, 24]}}, "fermi_level_above_the_conduction_band_bottom_eV": {"300 K": [-0.08, -0.01, 0.08, 0.29], "600 K": [-0.21, -0.09, 0.05, 0.28], "900 K": [-0.38, -0.2, -0.01, 0.25]}, "conductivity_mass_in_electron_masses": {"300 K": [0.74, 0.75, 0.79, 0.9], "600 K": [0.8, 0.8, 0.82, 0.92], "900 K": [0.85, 0.85, 0.87, 0.94]}, "seebeck_mass_in_electron_masses": {"300 K": [0.85, 0.86, 1.0, 1.6], "600 K": [1.1, 1.1, 1.2, 1.7], "900 K": [1.3, 1.3, 1.4, 1.7]}, "highest_power_factor_over_relaxation_time_1e10_W_per_m_K2_s": {"300 K": 7.5, "600 K": 28, "900 K": 53}, "doping_at_that_power_factor_per_cm3": {"300 K": 1e+21, "600 K": 1e+21, "900 K": 1e+21}, "seebeck_coefficient_at_that_power_factor_microvolt_per_K": {"300 K": -49, "600 K": -95, "900 K": -134}, "with_a_coefficient_of_at_least_100_microvolt_per_K": {"highest_power_factor_over_relaxation_time_1e10_W_per_m_K2_s": {"300 K": 6.3, "600 K": 27}, "doping_at_that_power_factor_per_cm3": {"300 K": 2e+20, "600 K": 9e+20}, "seebeck_coefficient_at_that_power_factor_microvolt_per_K": {"300 K": -101, "600 K": -101}}, "gap_of_these_bands_eV": 4.73}, "ground_state": {"method": "r²SCAN", "program": "dft", "energy_above_hull_meV_per_atom": 8, "magnetic_order": "none"}, "notes_on_the_results": {"notes": ["The bands have a gap of 4.73 eV, against a gap of 4.82 eV without spin–orbit coupling.", "Within 0.3 eV of their bottom, the conduction bands have minima at Γ (one valley) and at Γ (one valley, 0.10 eV higher).", "The sums count the calculated bands' states within 1.2 eV of the band edges, with BoltzTraP2's limit on the Fermi function's argument (fd._FD_XMAX) set to 60. For the second set, our script finds the mean squared velocity at each energy in bins of 0.005 meV, on up to eight randomly shifted k-meshes.", "BoltzTraP2 interpolated the bands from 721 k-points that symmetry leaves distinct, and misses further points near the edges by about 1 meV. The crystal's lattice planes lie up to 8.1 Å apart, so each k-point near a band edge was put on a line of 12 across the zone, at right angles to those planes. As a check, the sums were repeated with lines of half as many, and with a Fourier series that is smoother from one line to the next, each time with other random shifts. That changes the given tables of Seebeck coefficients and conductivities by 1% or less, with a coefficient's size taken as at least 86 μV/K and at most 500.", "The highest power factor is sought among the dopings of 10¹⁷ to 10²¹ per cm³ that give the coefficient the carriers' own sign, and leave the Fermi level within 0.5 eV of the gap. At 300, 600 and 900 K it is still rising at one of those limits. At 300 and 600 K its coefficient is under 100 μV/K in size, so the carriers' own conduction of heat would leave a poor thermoelectric."]}, "run_times": {"this_property": ["r²SCAN+SOC single point with band energies, 3 runs (20 atoms, 36 k-points): from 79 s (bands at 38 k-points) to 3.0 min (bands at 145 k-points) on 16 vCPUs (Intel Xeon), summing to 6.0 min.", "r²SCAN+SOC single point with band energies, 3 runs (20 atoms, 36 k-points): from 5.2 min (bands at 173 k-points) to 8.4 min (bands at 174 k-points) on 16 vCPUs (Intel Xeon), summing to 21 min.", "BoltzTraP2, band interpolation and Boltzmann transport, 3 runs (20 atoms, 42 bands): from 61 s to 2.7 min (both of those: 721 irreducible k-points) on 4 vCPUs (AMD EPYC), summing to 4.7 min.", "BoltzTraP2, band interpolation and search for valleys (20 atoms, 42 bands, 207 irreducible k-points): 3 s on 4 vCPUs (AMD EPYC).", "Together these used 7.4 vCPU-hours."]}}